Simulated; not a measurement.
{"formula": "KTl2OsBr8", "space_group": "P2/m", "property": "magnetic ordering temperature, exchange couplings and magnons", "method": {"name": "r²SCAN+rVV10 fit to collinear orders' energies, with a classical Monte Carlo", "program": "The DFT code and UppASD 6.0.2", "known_error": "On insulators in our tests, it came within a quarter of the measured ordering temperature for 8 of 17, and was mostly too high."}, "notes": ["The couplings are from the energies of collinear orders, with the relaxed crystal held. 14 runs were made, in cells of up to 24 atoms. The k-meshes have 48 to 60 points.", "The Curie–Weiss temperature is much rougher than an ordering temperature, and can have the wrong sign where couplings compete.", "A coupling's neighbours are the number of such pairs that an atom of its first site has, on average.", "With the same couplings, quantum spins S would have mean-field and Curie–Weiss temperatures (S + 1)/S times as large as these classical ones.", "The values leave out spin–orbit coupling.", "The remaining notes are on the crystal's structure and ground state.", "Without a U, the gap in r²SCAN+rVV10 of a compound with moments on an open d shell can be several times too narrow.", "The magnetic orders were compared without spin–orbit coupling, which is strong on Os, and can change which is lowest.", "r²SCAN+rVV10 can choose the wrong magnetic order, or give one to a crystal that really has none."], "caution": "Some of these results are doubtful; see the notes after them.", "structure": {"cell": {"a": 6.122, "b": 9.259, "c": 7.519, "beta": 112.85}, "sites": [["K", "1a", 0, 0, 0], ["Tl", "2k", 0, 0.2408, 0.5], ["Os", "1b", 0, 0.5, 0], ["Br", "2m", 0.3213, 0, 0.7258], ["Br", "2n", 0.2356, 0.5, 0.7998], ["Br", "4o", 0.2608, 0.3105, 0.2109]], "relaxed_in": "r²SCAN+rVV10", "starting_structure": "a calculated one from the Alexandria database"}, "values": {"neel_temperature_K": 122, "mean_field_temperature_K": 298, "curie_weiss_temperature_K": -298, "model_keeps_the_order": true, "magnon_bandwidth_meV": 62, "fastest_magnon_speed_km_per_s": 60, "mean_spins_with_what_they_induce_μB": {"Os": 2.5}, "chief_couplings": [{"pair": "Os–Os", "distance_Å": 6.12, "neighbours": 2, "spins": "opposed", "J_meV": -12.7}, {"pair": "Os–Os", "distance_Å": 7.52, "neighbours": 2, "spins": "opposed", "J_meV": -25.8}]}, "ground_state": {"method": "r²SCAN+rVV10", "program": "dft", "energy_above_hull_meV_per_atom": 76, "magnetic_order": "antiferromagnetic"}, "notes_on_the_results": {"notes": ["They are fitted to E = −Σ J e·e over pairs of unit vectors, so a positive J favours parallel spins. There are 4 couplings, out to 9.3 Å, which take in those of longer bonds. Of the couplings, 2 are too small to tell from none, and taken as none. The fit misses the energies by 4.3 meV per spin, where those energies span 85 meV per spin. So large a misfit could hide weak couplings that matter, so the results are rough. In this method it is a metal, whose couplings can reach much further than these cells show, so the fit is rougher than an insulator's.", "All of one atom's couplings add up to: Os +77.1 meV. In such a sum each counts as positive where it favours this order. In the model, parallel spins lie 77 meV per spin above this order, with the structure held.", "In the model this order is stable against every small turn, so no spiral, canting or other order lies lower.", "In one direction its order has next to no stiffness, since its layers or chains are hardly coupled or since couplings cancel, and a lone layer or chain of such spins never quite orders. So the Monte Carlo's figure is only an estimate: the temperature at which the order spreads across the finite sample that was simulated, or across one of its layers. Whether and where the real crystal orders would depend on its anisotropy and on quantum fluctuations, which are left out.", "The magnons are from linear spin-wave theory without anisotropy. The long waves' speed in the slowest direction couldn't be settled. The higher magnons would be broadened by the electrons' spin flips.", "The remaining notes are on the crystal's structure and ground state.", "The crystal's strongest bonds, judged by their lengths, formed layers before its relaxation, and now form a three-dimensional network."]}, "run_times": {"this_property": ["r²SCAN+rVV10 single point, 14 runs (24 atoms, spin-polarised): from 21 s to 46 s (both of those: 54 k-points) on 16 vCPUs, summing to 7.2 min.", "UppASD, classical Heisenberg Monte Carlo temperature scan with the model's ground state and spin waves (2 spins and 4 couplings per cell, supercells of some thousands of spins): 33 s on 16 vCPUs (Intel Xeon).", "Together these used 2.1 vCPU-hours."]}}